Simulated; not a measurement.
{"formula": "Y8Co5", "space_group": "P2_1/c", "property": "orbital make-up of the electronic states", "method": {"name": "r²SCAN, with Löwdin's projections of the states", "program": "our DFT code", "known_error": "In our tests on 61 crystals, our DFT code and VASP agreed within 0.05 eV on a centre and 1 point on a share nine times in ten, but another choice of orbitals often changes a share by 10 to 60% of itself, and typically moves a centre by 0.1 eV, or by 0.3 for an early metal's d and 0.7 for a metal's p."}, "notes": ["Our DFT code projects the states on free atoms' orbitals, made orthogonal by Löwdin's method, and our own script averages over energy, so counts and shares are approximate.", "A shell's centre is the mean energy of the middle 80% of its filled states, over all its element's atoms, and its marks are the means around their 10% and 90% points. Its count includes its share of the bonds, so a formally empty shell has one too.", "Energies are from the Fermi level, and states are counted down to −12 eV, or −17 for Y 4d. A shell may have gaps between its marks, so its centre is a mean and needn't be a level. Weight in a distant band can pull a mark far out, and the centre too.", "Densities of states are of both spins, and are converged to about 5%, except beside narrow peaks and in dips. Those at the Fermi level are averaged over about 0.1 eV, so beside a steep edge they take in its tail.", "The rest of the states lies in shells that aren't named, such as most elements' outer s, or in no orbital, as between the atoms. Most metals' empty p shells aren't projected on, so their neighbours' counts and shares take in part of that weight.", "The d shell of Y is wide enough to take in part of the neighbours' states, so its weight in the filled states and at the Fermi level can be too high.", "The remaining notes are on the crystal's structure and ground state.", "r²SCAN puts the magnetic metals Cr, Fe and Co too low in energy beside many of their compounds, so one that has been made can seem unstable, most of all where that element is among its competing phases.", "r²SCAN can give a metal moments that are too large, or that the real one lacks, and can choose the wrong order."], "values": {"filled_shells": {"Y 4d": {"electrons_per_atom": 2.1, "centre_eV": -1.55, "lower_mark_eV": -3.2, "upper_mark_eV": -0.3}, "Co 3d": {"electrons_per_atom": 7.9, "centre_eV": -2.08, "lower_mark_eV": -3.4, "upper_mark_eV": -0.8}}, "states_at_the_fermi_level_per_eV_per_atom": 0.76, "mean_states_per_eV_per_atom_in_ranges_from_the_fermi_level": {"−1.5 to 0 eV": 1.11, "−0.3 to 0 eV": 0.86, "0 to 0.3 eV": 0.84, "0 to 1.5 eV": 1.18}, "shares_at_the_fermi_level_percent": {"Y 4d": 57, "Co 3d": 27, "the rest": 16}, "states_at_the_fermi_level_per_eV_per_atom_of_its_element": {"Y 4d": 0.71, "Co 3d": 0.52}}, "structure": {"cell": {"a": 7.119, "b": 7.251, "c": 24.562, "beta": 101.61}, "sites": [["Y", "4e", -0.0025, 0.1807, 0.1656], ["Y", "4e", 0.134, 0.0157, 0.5651], ["Y", "4e", 0.1798, 0.6899, 0.197], ["Y", "4e", 0.2246, 0.1573, 0.9431], ["Y", "4e", 0.3269, 0.1807, 0.8002], ["Y", "4e", 0.307, 0.5438, 0.5828], ["Y", "4e", 0.3571, 0.686, 0.9626], ["Y", "4e", 0.478, 0.6754, 0.8249], ["Co", "4e", 0.0173, 0.6432, 0.4834], ["Co", "4e", 0.1273, 0.5216, 0.7734], ["Co", "4e", 0.1724, 0.0517, 0.364], ["Co", "4e", 0.3435, 0.0265, 0.2188], ["Co", "4e", 0.4839, 0.1079, 0.4051]], "relaxed_in": "r²SCAN", "starting_structure": "a measured one from the Crystallography Open Database"}, "ground_state": {"method": "r²SCAN", "program": "our DFT code", "energy_above_hull_meV_per_atom": 42, "magnetic_order": "antiferromagnetic"}, "notes_on_the_results": {"notes": ["Within 1.5 eV of the Fermi level the density of states, per eV and atom and averaged over about 0.1 eV, is highest (1.56) at −1.25 eV. Within 1.5 eV of the Fermi level it is lowest (0.75) at +0.05 eV."]}, "run_times": {"this_property": ["Our DFT code, r²SCAN single point with density of states (52 atoms, 75 k-points, 270-point k-mesh for the density of states, spin-polarised): 30 min on 32 vCPUs (AMD EPYC)."]}}